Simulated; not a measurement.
{"formula": "La5Ir2Cu", "space_group": "I4/mcm", "property": "relaxed structure and formation energy", "method": {"name": "r²SCAN", "program": "dft", "known_error": "On alloys and other crystals with few anions or none in our tests, it missed measured formation enthalpies by 0.05 eV per atom and volumes by 1.5% on average. Its competing phases and elements may have used any of our builds. Put on one zero, their energies agreed within 0.13 meV per atom in nine of ten, but about one magnetic run in fifty ended in another state."}, "notes": ["A learned potential took the relaxation's first steps, and DFT finished it. No distortion of lower symmetry was looked for, except any that an order of spins or orbitals brings, so the crystal may be unstable against one.", "The values with spin–orbit coupling rest on a further run, with no atom moved and the spins started along c. All the others leave it out.", "The hull is built from a list of measured and predicted phases of these elements, in the same method. Most of those were relaxed by a learned potential and then loosely by DFT, which in a few left the potential's cell as it was.", "In our tests the cohesive energies of 22 transition metals missed by 0.4 eV per atom on average, and a compound carries its elements' errors in proportion.", "The states at the Fermi level are averaged over about 0.1 eV.", "A label such as La1 counts that element's sites, in the structure's order.", "The formation energy is relative to double hcp La, fcc Ir and fcc Cu.", "Our list of phases has no other structure of this formula, so none was compared."], "caution": "Some of these results are doubtful; see the notes after them.", "structure": {"cell": {"a": 8.019, "c": 13.851}, "sites": [["La", "4c", 0, 0, 0], ["La", "16l", 0.1637, 0.6637, 0.1353], ["Ir", "8h", 0.3637, 0.8637, 0], ["Cu", "4a", 0, 0, 0.25]], "relaxed_in": "r²SCAN", "before_relaxation": {"source": "a guess, made by putting other elements into a known structure and scaling its cell", "space_group": "I4/mcm", "cell": {"a": 7.96, "c": 14.027}, "sites": [["La", "4c", 0, 0, 0], ["La", "16l", 0.1633, 0.6633, 0.138], ["Ir", "8h", 0.3631, 0.8631, 0], ["Cu", "4a", 0, 0, 0.25]]}}, "values": {"formation_energy_eV_per_atom": -0.499, "energy_above_hull_meV_per_atom": 63, "cohesive_energy_eV_per_atom": 5.22, "band_gap_eV": 0.0, "states_at_fermi_level_per_eV_per_atom": 1.13, "unenhanced_sommerfeld_coefficient_mJ_per_K2_per_mol_of_atoms": 2.66, "density_g_per_cm3": 8.52, "volume_Å3_per_atom": 27.83, "magnetic_order": "ferromagnetic", "kind_of_order_is_decided_in_this_method": true, "net_moment_μB_per_formula_unit": 1.03, "formation_energy_with_spin_orbit_eV_per_atom": -0.49, "band_gap_with_spin_orbit_eV": 0.0, "states_at_fermi_level_with_spin_orbit_per_eV_per_atom": 1.12, "dimensions_of_bonding": 3, "is_polar": false, "nearest_neighbours_Å": {"La–Ir": 2.94, "La–Cu": 3.39}, "neighbours": {"La1": "4 Ir at 3.11 Å, 2 Cu at 3.46 Å and 8 La at 3.54 Å", "La2": "3 Ir (1 at 2.94 and 2 at 3.06 Å), 2 Cu at 3.39 Å and 5 La at 3.54 to 3.75 Å", "Ir": "8 La (2 at 2.94, 4 at 3.06 and 2 at 3.11 Å) and 1 Ir at 3.09 Å", "Cu": "10 La (8 at 3.39 and 2 at 3.46 Å)"}, "lowest_mixture_of_other_formulas": [{"formula": "La7Ir3", "space_group": "P6_3mc", "share_of_atoms": 0.625, "formation_energy_eV_per_atom": -0.635, "structure_is_from": "the Materials Project"}, {"formula": "LaCu2", "space_group": "P6/mmm", "share_of_atoms": 0.188, "formation_energy_eV_per_atom": -0.195, "structure_is_from": "the Materials Project"}, {"formula": "La2Ir", "space_group": "Pnma", "share_of_atoms": 0.188, "formation_energy_eV_per_atom": -0.685, "structure_is_from": "Alexandria"}], "energy_above_that_mixture_meV_per_atom": 63}, "notes_on_the_results": {"notes": ["DFT often gives a metal weak moments that the real one lacks, so this one's may not be real."]}, "run_times": {"relaxation_and_ground_state": ["The learned potential PET-MAD, first guess at the structure, which DFT may not use (16 atoms): 15 s on 4 vCPUs (AMD EPYC).", "r²SCAN single point, 7 runs (16 atoms): from 11 s (75 k-points, light settings) to 72 s (3×3×3 k-mesh, spin-polarised) on 4 vCPUs, summing to 3.8 min.", "r²SCAN single point, 4 runs (16 atoms, spin-polarised): from 25 s (200 k-points) to 1.9 min (75 k-points, light settings) on 16 vCPUs, summing to 4.3 min.", "r²SCAN relaxation (16 atoms, 5×5×5 k-mesh, spin-polarised, 6 steps): 1.8 min on 16 vCPUs (Intel Xeon).", "r²SCAN single point with band energies (16 atoms, 200 k-points, bands at 59 k-points, spin-polarised): 91 s on 16 vCPUs (Intel Xeon).", "r²SCAN single point with density of states (16 atoms, 75 k-points, 600-point k-mesh for the density of states, spin-polarised): 38 s on 16 vCPUs (AMD EPYC).", "r²SCAN+SOC single point with density of states (16 atoms, 75 k-points, 600-point k-mesh for the density of states): 2.4 min on 16 vCPUs (AMD EPYC).", "Together these used 3.1 vCPU-hours."]}}